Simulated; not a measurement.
{"formula": "KPH2Cl8", "space_group": "P-1", "property": "spin–orbit splittings at the band edges", "method": {"name": "r²SCAN with spin–orbit coupling", "program": "dft", "known_error": "In our tests on 11 semiconductors with no atom heavier than tellurium, r²SCAN's split-off energies were typically 5% under the measured ones (in Carrier and Wei, arXiv:cond-mat/0403409), while its gaps are usually too narrow, and its spin splittings have had only one test against measurement (Sakano et al., arXiv:1205.3005)."}, "notes": ["The bands, and so the gap, were made self-consistent with spin–orbit coupling, with no atom moved.", "The crystal has an inversion, which with time reversal keeps every level twofold, so no band's spins are split.", "Coordinates of k are in the reciprocal axes of the conventional cell.", "The remaining notes are on the crystal's structure and ground state.", "The gap of a halide in r²SCAN+rVV10 is typically 25 to 35% too narrow, by our tests."], "caution": "The crystal's structure or ground state is in some doubt; see the notes after the results.", "values": {"r²SCAN_gap_without_the_coupling_eV": 2.36, "r²SCAN_gap_with_the_coupling_eV": 2.36, "valence_top_at": "near k = (−0.44, 0.19, 0.6)", "conduction_bottom_at": "Γ", "valence_spin_splitting_meV": 0, "valence_spin_splitting_coefficient_α_eV_Å": 0, "conduction_spin_splitting_meV": 0, "conduction_spin_splitting_coefficient_α_eV_Å": 0}, "structure": {"cell": {"a": 6.007, "b": 6.187, "c": 8.221, "alpha": 61.35, "beta": 91.03, "gamma": 82.99}, "sites": [["K", "1a", 0, 0, 0], ["P", "1b", 0, 0, 0.5], ["H", "2i", 0.6112, 0.5204, 0.2761], ["Cl", "2i", 0.2853, 0.0181, 0.6497], ["Cl", "2i", 0.0978, 0.2911, 0.2445], ["Cl", "2i", 0.1999, 0.7227, 0.4489], ["Cl", "2i", 0.4581, 0.3126, 0.8949]], "relaxed_in": "r²SCAN+rVV10", "starting_structure": "a calculated one from the Alexandria database"}, "ground_state": {"method": "r²SCAN+rVV10", "program": "dft", "energy_above_hull_meV_per_atom": 33, "magnetic_order": "none"}, "notes_on_the_results": {"notes": ["Without the coupling, neither edge is a threefold level that lies clear of the other bands, so no split-off energy is given.", "The remaining notes are on the crystal's structure and ground state.", "The crystal's relaxation moved far from the starting structure.", "The crystal's strongest bonds, judged by their lengths, formed chains before its relaxation, and now form a three-dimensional network."]}, "run_times": {"this_property": ["r²SCAN single point (12 atoms, 36 k-points): 10 s on 4 vCPUs (Intel Xeon).", "r²SCAN single point (12 atoms, 144 k-points): 7 s on 16 vCPUs (Intel Xeon).", "r²SCAN single point with band energies, 2 runs (12 atoms, 36 k-points): 6 s (bands at 145 k-points) and 8 s (bands at 75 k-points) on 16 vCPUs (Intel Xeon).", "r²SCAN single point with band energies (12 atoms, 36 k-points, bands at 30 k-points): 14 s on 4 vCPUs (Intel Xeon).", "r²SCAN+SOC single point with band energies (12 atoms, 36 k-points, with a search for the band edges over many further k-points): 12 s on 16 vCPUs (Intel Xeon).", "Together these used 10 vCPU-minutes."]}}